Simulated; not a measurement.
{"formula": "NiFe2O4", "space_group": "Imma", "property": "the elastic constants, and the bulk, shear and Young's moduli", "method": {"name": "small strains, starting from the crystal as relaxed in r²SCAN+U (U = 2.4 eV on Ni and 2.5 eV on Fe)", "program": "our DFT code", "run_in": "r²SCAN+U", "as_run": ["Our DFT code strained the relaxed crystal, in r²SCAN+U."], "by_quantity": ["elastic constant C₁₁, elastic constant C₁₂, elastic constant C₁₃, elastic constant C₃₃, elastic constant C₄₄, elastic constant C₆₆: r²SCAN+U; in the model cell's axes, which needn't be the real crystal's"], "in_general": "The cell is strained slightly along each independent direction, its atoms are relaxed, and the elastic constants are read from the stresses, in the ground state's own method and magnetic order. The moduli are Hill's means for a dense polycrystal at 0 K. They say how a perfect crystal gives at first, and nothing of when it yields or breaks. Our DFT code, VASP or ABINIT gives the forces and stresses, and our own scripts fit the constants to them. Outside our DFT code they also relax the atoms, and they correct VASP's stress for its cutoff.", "caveats": ["The real crystal is a cubic inverse spinel, with Ni and Fe mixed on the octahedral sites. This is an ordered model of it, in Imma, whose a and b axes lie at 45° to the cube's."]}, "notes": ["Our DFT code strained the relaxed crystal, in r²SCAN+U."], "values": {"bulk_modulus_in_GPa": 198, "shear_modulus_in_GPa": 76, "Young's_modulus_in_GPa": 201}, "structure": {"cell": {"a": 5.931, "b": 5.904, "c": 8.333}, "sites": [["Ni", "4a", 0, 0, 0], ["Fe", "4c", 0.25, 0.25, 0.25], ["Fe", "4e", 0, 0.25, 0.6211], ["O", "8h", 0, 0.0145, 0.2481], ["O", "8i", 0.2411, 0.25, 0.0095]], "relaxed_in": "r²SCAN+U (U = 2.4 eV on Ni and 2.5 eV on Fe)", "starting_structure": "a calculated one from the Materials Project"}, "notes_on_the_results": {"notes": ["Elastic constants in GPa (atoms relaxed under strains of about 1%, x along a and y in the plane of a and b): C₁₁ = 319, C₁₂ = 128, C₁₃ = 151, C₂₂ = 303, C₂₃ = 164, C₃₃ = 273, C₄₄ = 85.3, C₅₅ = 90.3, C₆₆ = 60.5.", "A polycrystal, by Hill's mean: bulk modulus 198 GPa, shear modulus 75.7 GPa, Young's modulus 201 GPa, Poisson's ratio 0.33."]}, "run_times": {"this_calculation": ["Our DFT code, r²SCAN+U relaxation in a fixed cell for the elastic constants, 7 runs (14 atoms, 5×5×5 k-mesh, spin-polarised): from 20 s (1 step) to 3.0 min (5 steps) on 16 vCPUs (Intel Xeon), summing to 12 min."]}}